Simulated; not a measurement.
{"formula": "Sc2O3", "space_group": "Ia-3", "property": "point defect", "of": {"defect": "Hf on Sc's site", "site": ["Sc", "24d", 0.2859, 0, 0.25]}, "method": {"name": "r²SCAN supercell at one k-point, searched from several starting structures in PBEsol, relaxed in VASP, given its energies by single points in our DFT code, corrected for its size, and set against HSE06's band edges, with VASP's changes of energy in a larger supercell of 160 atoms", "program": "VASP 6.6.1 for the supercells' structures, with our DFT code for their energies, our DFT code for the band edges and the permittivity, and pydefect 0.10.1 for the correction", "known_error": "Twenty donors' levels were 0.15 eV from measured ones on average, but the seven deeper than 0.1 eV were 0.4 off and the worst 1.4; formation energies were 0.5 eV off for Schottky and Frenkel pairs, nearly all in halides, and a like calculation of neutral oxygen vacancies was 0.8 eV off; those tests had no larger supercell. All those tests but the oxygen vacancies' had VASP's energies for the supercells, and not our DFT code's. The cells weren't relaxed again in our DFT code, which would usually change the energies only slightly."}, "notes": ["Where Hf has a partly filled d or f shell, its levels are less sure, since r²SCAN misplaces such a shell.", "Only the nearest neighbours are listed, so longer bonds may be left out. An element's sites are numbered in the order in which the structure lists them. HSE06 often makes so wide a gap too narrow, by a few tenths of an eV or, in the widest, by over 2 eV, so levels may lie further from one edge or both than is given, and one just inside the true gap may be missed. The edges' error also passes into the formation energies of charged states, and of those with a shallow or localised carrier.", "The remaining notes are on the crystal's structure and ground state.", "The gap in r²SCAN is typically 20 to 30% too narrow, by our tests."], "caution": "Some of these results are doubtful; see the notes after them.", "structure": {"cell": {"a": 9.836}, "sites": [["Sc", "8a", 0, 0, 0], ["Sc", "24d", 0.2859, 0, 0.25], ["O", "48e", 0.0955, 0.1415, 0.6312]], "relaxed_in": "r²SCAN", "starting_structure": "a measured one from the Crystallography Open Database"}, "values": {"host_band_gap_eV": 5.7, "stable_charges": null, "transition_levels": [{"charges": "+1/0", "above_valence_band_eV": null, "below_conduction_band_eV": null}], "formation_energy_with_fermi_level_at_valence_band_top_eV": {"+1": -4.51, "0": null}, "formation_energy_with_fermi_level_in_mid_gap_eV": -1.67, "growth_for_these_energies": {"favours_the_defect": "most", "chemical_potentials_from_elements_at_0_K_eV": {"Hf": -0.06, "Sc": -1.14}, "in_equilibrium_with": ["solid HfO₂ from the Materials Project", "solid Hf₆O (structure by analogy)"]}}, "ground_state": {"method": "r²SCAN", "program": "our DFT code", "energy_above_hull_meV_per_atom": 0, "magnetic_order": "none"}, "notes_on_the_results": {"notes": ["Charges from +1 to −1 were calculated, in a supercell of 80 atoms whose images lie 9.8 Å apart. There, at one mean-value k-point, away from Γ, VASP relaxed 20 defect structures with PBEsol, and then, with r²SCAN, the best at each charge that the defect held. A relaxation stops, often at its first step in the second functional, once it is predicted to gain under 4 meV more in the first or 8 meV in the second, and that gain is counted. One that runs out of steps may have up to 50 meV left. The size correction (after Kumagai and Oba) uses a static permittivity of 15.6. Each of two sites of Sc had its own search through the charges. The numbers here are for the site Sc2, on which the defect costs least in PBEsol at a charge of +1.", "Aligned by the mean electrostatic potential, HSE06's valence-band top lies 0.68 eV below r²SCAN's, and its conduction-band bottom 0.57 eV above r²SCAN's, whose gap is 4.45 eV with the supercell's settings. Unless it is said below, a deep level stays put while those edges move, so its depth changes by that edge's shift.", "The formation energies and levels are from single points in our DFT code with r²SCAN, at the same k-point, on the structures that VASP relaxed: the perfect cell's and the defect's at charges of +1 and −1. The elements' energies are our DFT code's too, as the chemical potentials are. The structures, the spins, the orbitals that decide which states count, the trapped electron's binding and the changes in the larger supercell are VASP's. So are r²SCAN's own gap and band edges above. Any other structure's energy is VASP's, plus the two codes' difference at the nearest of those charges.", "With r²SCAN, VASP also relaxed the states that are stable or nearly so in a larger supercell, of 160 atoms whose images lie 13.9 Å apart, and corrected them likewise. That changed their energies by +0.02 eV at +1 and −0.02 eV at −1. The results include those changes, while the structures and any other state's energy are the first cell's. Counting from the valence-band top, the first cell alone gave (+1/−1) unsettled at 5.17 eV.", "The level (+1/0) isn't settled: at a charge of 0, the search for a trapped electron found only one that has at most a quarter of its orbital on any one atom, and whose depth this method can't give. Such a carrier can still be a small polaron that one atom shares with its neighbours. By r²SCAN or r²SCAN+rVV10, with the self-interaction taken out, most that we examined had over two thirds of their orbital on seven atoms.", "At a charge of +1, it has 6 O at 2.05 to 2.13 Å, where Sc had 6 O at 2.08 to 2.16 Å. At a charge of −1, it has 6 O at 2.05 to 2.30 Å, where Sc had 6 O at 2.08 to 2.16 Å.", "The levels on the other site are only for information, and are from r²SCAN's energies in the first supercell, counted from HSE06's valence-band top. On Sc1 it costs 0.11 eV more in mid-gap, and has (+1/−1) at 5.15 eV.", "These further numbers aren't settled. At a charge of 0 the search for a trapped electron found one that is bound by 0.38 eV, but only 21% of it lies on its leading atom. The distortion that traps the electron costs 1.13 eV, so that its light would peak at 4.18 eV.", "At a charge of −1, but for the move of the conduction-band bottom to HSE06's, electrons are bound hardly more deeply than in the perfect crystal, if at all, and may lie on the host. So that charge isn't counted. Whether a charge more negative than 0 is stable isn't known, since that turns on an energy that this method can't give.", "These numbers aren't settled, and are only for information. The charges that came out stable are +1 and −1. With the Fermi level at the valence-band top, the formation energy came out at 1.12 eV or less at a charge of 0 and 5.79 eV at −1. A bound isn't a run's energy, but that of the next charge with a weakly bound carrier added. Counted from the valence-band top, the runs put the level (+1/−1) at 5.15 eV.", "O₂ is taken as no richer than at 1000 K and 1 bar, and all else is at 0 K. With the Fermi level less than 4.51 eV above the valence-band top its energy is below zero, so it would form until it had pushed the Fermi level back.", "The remaining notes are on the crystal's structure and ground state.", "Only estimates put some other structures of this formula higher, so one may still be lower. They rest partly on a stored DFT result in ABINIT's r²SCAN, shifted by a fit to the scale of our DFT code's r²SCAN, and partly on a structure that a learned potential relaxed, and DFT didn't."]}, "run_times": {"this_property": ["Our DFT code, r²SCAN single point, 4 runs: from 9 s (40 atoms, 3×3×3 k-mesh) to 36 s (80 atoms, 1 k-point, charged cell) on 4 vCPUs, summing to 85 s.", "Our DFT code, HSE06 single point with band energies (40 atoms, 3×3×3 k-mesh, bands at 3 k-points): 2.1 min on 16 vCPUs (AMD EPYC).", "Our DFT code, r²SCAN single point with band energies (40 atoms, 4×4×4 k-mesh, bands at 4 k-points): 6 s on 16 vCPUs (AMD EPYC).", "Our DFT code, r²SCAN DFPT Γ-point phonons, permittivity and Born charges with their ground state (40 atoms, 3×3×3 k-mesh, further k-points of its own for the field's response): 77 s on 16 vCPUs (AMD EPYC).", "pydefect, finite-size charge corrections, 34 runs: 2 to 4 s each on 4 vCPUs, summing to 85 s.", "Its runs, timed or not, include those on the perfect crystal, and any on an element, but not those behind its hull of competing phases."]}}